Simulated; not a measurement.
{"formula": "PtAu2Zn4", "space_group": "Cmmm", "property": "orbital make-up of the electronic states", "method": {"name": "r²SCAN, with Löwdin's projections of the states", "program": "our DFT code", "known_error": "In our tests on 61 crystals, our DFT code and VASP agreed within 0.05 eV on a centre and 1 point on a share nine times in ten, but another choice of orbitals often changes a share by 10 to 60% of itself, and typically moves a centre by 0.1 eV, or by 0.3 for an early metal's d and 0.7 for a metal's p."}, "notes": ["Our DFT code projects the states on free atoms' orbitals, made orthogonal by Löwdin's method, and our own script averages over energy, so counts and shares are approximate.", "A shell's centre is the mean energy of the middle 80% of its filled states, over all its element's atoms, and its marks are the means around their 10% and 90% points. Its count includes its share of the bonds, so a formally empty shell has one too.", "In our tests against measurement (in arXiv:1505.05245 and arXiv:2007.11150), r²SCAN put the d states of Zn and Cd 1.6 to 3.2 eV too high.", "Energies are from the Fermi level, and states are counted down to −12 eV, or −17 for Zn 3d. A shell may have gaps between its marks, so its centre is a mean and needn't be a level. Weight in a distant band can pull a mark far out, and the centre too.", "Densities of states are of both spins, and are converged to about 5%, except beside narrow peaks and in dips. Those at the Fermi level are averaged over about 0.1 eV, so beside a steep edge they take in its tail.", "These states are calculated without spin–orbit coupling, which would split Au 5d and Pt 5d."], "caution": "Some of these results are doubtful; see the notes after them.", "values": {"filled_shells": {"Pt 5d": {"electrons_per_atom": 9.4, "centre_eV": -3.24, "lower_mark_eV": -6.0, "upper_mark_eV": -1.9}, "Au 5d": {"electrons_per_atom": 9.8, "centre_eV": -5.27, "lower_mark_eV": -7.4, "upper_mark_eV": -3.4}, "Zn 3d": {"electrons_per_atom": 10.0, "centre_eV": -7.54, "lower_mark_eV": -8.0, "upper_mark_eV": -6.5}}, "states_at_the_fermi_level_per_eV_per_atom": 0.29, "mean_states_per_eV_per_atom_in_ranges_from_the_fermi_level": {"−1.5 to 0 eV": 0.3, "−0.3 to 0 eV": 0.29, "0 to 0.3 eV": 0.31, "0 to 1.5 eV": 0.24}, "shares_at_the_fermi_level_percent": {"Pt 5d": 8, "Au 5d": 7, "Zn 3d": 1, "the rest": 84}, "states_at_the_fermi_level_per_eV_per_atom_of_its_element": {"Pt 5d": 0.17, "Au 5d": 0.068, "Zn 3d": 0.006}}, "structure": {"cell": {"a": 6.371, "b": 8.461, "c": 4.227}, "sites": [["Pt", "2a", 0, 0, 0], ["Au", "4j", 0, 0.2411, 0.5], ["Zn", "4e", 0.25, 0.25, 0], ["Zn", "4h", 0.2768, 0, 0.5]], "relaxed_in": "r²SCAN", "starting_structure": "a calculated one from the Alexandria database"}, "ground_state": {"method": "r²SCAN", "program": "our DFT code", "energy_above_hull_meV_per_atom": 53, "magnetic_order": "none"}, "notes_on_the_results": {"notes": ["Within 1.5 eV of the Fermi level the density of states, per eV and atom and averaged over about 0.1 eV, is highest (0.37) at −0.50 eV. Within 1.5 eV of the Fermi level it is lowest (0.20) at the upper end of that range.", "The rest of the states lies in shells that aren't named, such as most elements' outer s, or in no orbital, as between the atoms. At the Fermi level it is so large that the named shells are a poor description. Most metals' empty p shells aren't projected on, so their neighbours' counts and shares take in part of that weight."]}, "run_times": {"this_property": ["Our DFT code, r²SCAN single point with density of states (7 atoms, 441 k-points, 2,704-point k-mesh for the density of states): 12 s on 16 vCPUs (AMD EPYC)."]}}